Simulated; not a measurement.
{"material": "amorphous SiO₂/largely crystalline HfO₂ with an oxide layer of 50% Be and 50% Mg, at 10.9×10¹⁴ cations/cm²", "family": "thinner and thicker dipole layers between amorphous silica and largely crystalline hafnia", "design": {"dopant": "Be", "codopant": "Mg", "share": 50, "cations": 12}, "added_cations_1e14_per_cm2": {"Be": 5.44, "Mg": 5.44}, "method": "Learned potentials made this structure. NEP89 quenched the two films, and PET-MAD relaxed them, and then, with every mass set to 25 u, melted the middle of the stack at 5000 K, held it at 3200 K for 4.5 ps, cooled it to 1400 K in 9 ps and then to 100 K, and relaxed it. r²SCAN at 500 eV (PAW, Γ point, dipole correction) then relaxed it for up to 12 steps, towards 0.12 eV/Å. Atoms tagged 0 stayed where the potentials put them, and those tagged 2 moved as one body. The undoped stacks' and crystalline oxides' values were calculated beforehand in the DFT code, with the same PAW files. A threshold shift is the vacuum step of a blank, which is the same stack with a layer of HfO₂, less this stack's. The blank's layer has as many cations as this one. What HSE06 adds to the blank is taken from a blank with eight. No cell was tested for whether bonds still join the silica to the hafnia.", "check_against_measurements": "At this dose the method failed its check. With La, Al and Y, mean shifts from the blank were 0.37 V off, where predicting no shift gives 0.29, though the three came out in the measured order. From the stack with no layer, which wasn't the check's zero, they were 0.20 V off. The measured values were interpolated or scaled from other doses, and the other elements and quantities are unchecked at this one. No measured shift was compared for Be. Measured with Mg alone, in other stacks: −0.2 V (Ritzenthaler et al., ICICDT 2015) and −0.5 V (Sato et al., VLSI Symposium 2008), both at unknown doses.", "limits": "There is no silicon channel, gate metal or fixed charge, and the layer was put at the interface by hand. The potentials have no explicit long-range electrostatics. PET-MAD's energies favour large dipoles more than r²SCAN's do, so it probably exaggerates differences between layers. The slab's free faces can set its gap. The melt's height is fixed by an assumed volume for each oxide, which the added thickness mostly repeats.", "note": "This is one small glass. Its step scatters from glass to glass by 0.6 to 1.2 V, depending on the layer, so only the mean of many is a prediction. A state's shares are as the DFT code divides it among the atoms, and another division would give other shares.", "zero_of_the_shifts": "The blank only adds HfO₂ to HfO₂, which should shift nothing, yet its vacuum step lies 0.41 ± 0.05 V from that of the stack with no layer, for an unknown cause. So the zero of these shifts is unsure by about that much, and those from the blank were mostly more negative than the measured ones. This layer's mean shift is negative from the blank and positive from the stack with no layer, so the calculation doesn't show which way it moves a threshold.", "threshold_shift_of_all_cells_V": {"mean": -0.399, "standard_error": 0.084, "cells": 128, "mean_from_the_stack_with_no_layer": 0.011}, "r2SCAN": {"vacuum_step_hafnia_less_silica_eV": -1.683, "slab_gap_eV": 4.164, "highest_filled_state_shares": {"Si": 0.03, "O": 0.95, "Hf": 0.0, "Mg": 0.01, "Be": 0.01}, "lowest_empty_state_shares": {"Si": 0.0, "O": 0.42, "Hf": 0.57, "Mg": 0.0, "Be": 0.0}, "threshold_shift_V": 0.637, "largest_force_left_eV_per_angstrom": 0.046, "dopants": {"Be": {"effective_coordination_number": 3.25, "oxygen_bond_angstrom": 1.584, "share_of_its_oxygens_on_Si": 0.53, "share_of_its_oxygens_on_Hf": 0.27}, "Mg": {"effective_coordination_number": 4.19, "oxygen_bond_angstrom": 1.999, "share_of_its_oxygens_on_Si": 0.57, "share_of_its_oxygens_on_Hf": 0.48}}, "Si_O_Si_bridges": 39, "oxygens_on_one_Si": 18, "O_O_bonds": 0}, "structure_from_the_learned_potentials": {"cell_angstrom": [10.5, 10.5, 29.0], "elements": "Si O O Si Si Si Si O O Si Si O Si O O O O O O Si O O Si O O O O Si O Si O Si O O O O O O Si O O O Si O Si O Si Si O Si O Si Si O O Si O O O O O O O Si O Si O O O O O O O O O Hf Hf Hf O O O Hf O Hf O Hf O Hf Hf Hf O O O Hf O O Hf Hf O O Hf Hf O O O Hf O O Hf O O Hf O O O O O Hf Hf O O Hf O O Hf O O Hf Hf O O O O O O O O O O O Hf O O O O Mg Be O Be O Be Mg O Be Mg Be O O Mg O Mg O Be O O O Mg O", "tags": "000110000011010101110110011001011111011101001111100011011110010010101010121212222212222122112112112121211122111211212122112212222111211211211122111111111111111111111111", "positions_angstrom": [[0.76, 0.581, 6.154], [4.452, 4.374, 8.32], [8.65, 3.185, 7.043], [2.836, 3.514, 16.194], [8.891, 5.593, 10.161], [4.683, 7.5, 6.854], [5.706, 1.906, 6.247], [0.191, 9.733, 6.861], [2.17, 0.05, 5.502], [8.631, 1.666, 6.454], [2.882, 6.281, 12.366], [3.846, 7.137, 11.191], [9.533, 9.768, 8.004], [10.087, 1.38, 19.815], [4.379, 6.017, 6.241], [8.441, 4.821, 11.516], [1.183, 1.844, 7.08], [1.401, 6.956, 12.239], [3.513, 6.87, 13.773], [0.349, 1.544, 13.271], [5.341, 3.475, 5.982], [5.883, 10.199, 9.442], [4.442, 2.067, 11.263], [3.704, 10.429, 7.757], [3.813, 7.754, 8.21], [1.228, 0.35, 13.936], [10.084, 6.665, 10.353], [9.352, 4.511, 7.647], [2.787, 3.875, 6.343], [9.518, 6.101, 15.432], [4.206, 8.718, 5.863], [8.147, 5.538, 12.946], [10.248, 10.113, 9.407], [6.231, 8.201, 13.964], [6.775, 5.063, 13.672], [10.467, 1.094, 11.745], [7.197, 1.58, 5.704], [3.756, 2.167, 12.705], [3.326, 4.192, 9.45], [8.181, 6.837, 15.855], [8.646, 0.603, 7.697], [4.233, 3.556, 10.623], [1.56, 3.396, 7.291], [2.054, 3.38, 8.836], [3.11, 7.237, 9.637], [3.298, 9.67, 12.68], [0.612, 7.696, 11.036], [2.723, 10.238, 14.023], [1.758, 8.09, 9.905], [7.62, 7.162, 8.002], [9.89, 1.242, 5.461], [4.726, 0.668, 8.787], [6.596, 10.459, 10.885], [1.167, 2.933, 13.438], [8.622, 8.436, 7.999], [9.809, 10.354, 10.944], [7.6, 6.506, 9.542], [3.832, 1.186, 10.02], [5.936, 1.363, 11.472], [9.582, 4.357, 9.243], [0.354, 4.46, 7.012], [10.312, 8.972, 11.639], [4.675, 0.869, 5.527], [4.265, 4.461, 6.696], [8.206, 0.135, 10.927], [3.661, 10.243, 6.132], [2.69, 5.677, 9.61], [8.454, 5.859, 7.418], [2.818, 4.729, 12.453], [5.608, 1.663, 7.864], [8.161, 7.108, 12.637], [6.298, 7.531, 7.115], [4.711, 10.398, 18.034], [6.511, 1.546, 23.537], [7.598, 8.363, 19.337], [5.073, 1.545, 22.011], [5.752, 4.756, 17.918], [10.328, 5.041, 22.007], [6.185, 10.294, 21.724], [8.956, 5.039, 23.475], [3.659, 6.801, 21.532], [10.323, 1.545, 22.008], [10.062, 4.882, 16.409], [5.07, 8.546, 22.017], [3.657, 10.298, 21.528], [7.658, 10.294, 23.109], [8.917, 3.285, 21.524], [3.556, 6.916, 19.408], [7.661, 6.793, 23.109], [7.661, 3.29, 23.107], [10.108, 8.705, 19.898], [0.349, 7.054, 15.185], [3.7, 8.55, 23.489], [0.846, 5.347, 18.009], [6.742, 3.058, 18.036], [8.911, 6.795, 21.524], [3.328, 10.447, 19.495], [8.673, 10.347, 19.447], [1.259, 8.546, 23.536], [5.753, 4.936, 15.948], [2.408, 6.795, 23.113], [8.473, 3.158, 19.194], [6.194, 3.293, 21.716], [7.551, 1.477, 19.848], [9.801, 10.15, 17.591], [3.107, 3.374, 19.522], [0.944, 3.293, 21.716], [6.516, 5.041, 23.537], [0.701, 1.588, 18.007], [2.166, 7.241, 17.503], [5.072, 6.823, 18.048], [2.41, 3.293, 23.11], [1.28, 3.466, 18.516], [2.155, 1.543, 19.59], [0.937, 6.795, 21.723], [4.82, 8.62, 19.904], [0.935, 10.296, 21.722], [8.763, 6.716, 19.446], [2.406, 10.296, 23.113], [8.952, 8.545, 23.479], [9.987, 5.01, 19.735], [5.964, 8.715, 18.186], [3.701, 1.546, 23.485], [3.666, 3.292, 21.528], [2.26, 7.043, 15.401], [6.186, 6.796, 21.725], [1.264, 5.042, 23.536], [10.322, 8.546, 22.009], [5.077, 5.042, 22.012], [9.352, 5.175, 14.042], [1.987, 10.335, 17.74], [7.301, 10.354, 17.85], [8.907, 10.296, 21.522], [4.724, 4.9, 19.79], [9.419, 2.49, 17.605], [6.512, 8.544, 23.539], [2.292, 8.589, 19.656], [1.557, 2.478, 16.252], [1.259, 1.548, 23.538], [4.634, 1.659, 19.905], [0.821, 8.71, 18.256], [2.278, 5.392, 19.502], [3.705, 5.044, 23.481], [8.951, 1.54, 23.482], [5.546, 8.741, 16.235], [6.038, 1.352, 18.555], [2.708, 3.38, 13.229], [2.234, 5.057, 16.255], [4.458, 2.069, 14.255], [9.51, 1.877, 14.176], [8.368, 10.224, 16.708], [4.674, 8.407, 12.656], [7.517, 5.274, 18.9], [6.558, 9.158, 15.144], [6.418, 6.566, 15.069], [7.158, 8.197, 12.73], [6.014, 2.489, 14.492], [6.345, 9.124, 11.749], [7.634, 1.444, 14.45], [7.715, 10.193, 15.313], [10.478, 3.405, 15.089], [3.834, 0.673, 14.84], [6.084, 4.026, 14.679], [10.118, 7.024, 17.999], [2.583, 9.019, 15.218], [3.86, 3.444, 17.54], [3.874, 9.985, 16.358], [3.553, 3.361, 14.769]]}, "structure_after_r2SCAN": {"cell_angstrom": [10.5, 10.5, 29.0], "elements": "Si O O Si Si Si Si O O Si Si O Si O O O O O O Si O O Si O O O O Si O Si O Si O O O O O O Si O O O Si O Si O Si Si O Si O Si Si O O Si O O O O O O O Si O Si O O O O O O O O O Hf Hf Hf O O O Hf O Hf O Hf O Hf Hf Hf O O O Hf O O Hf Hf O O Hf Hf O O O Hf O O Hf O O Hf O O O O O Hf Hf O O Hf O O Hf O O Hf Hf O O O O O O O O O O O Hf O O O O Mg Be O Be O Be Mg O Be Mg Be O O Mg O Mg O Be O O O Mg O", "tags": "000110000011010101110110011001011111011101001111100011011110010010101010121212222212222122112112112121211122111211212122112212222111211211211122111111111111111111111111", "positions_angstrom": [[0.76, 0.581, 6.154], [4.452, 4.374, 8.32], [8.65, 3.185, 7.043], [2.59, 3.738, 16.129], [8.86, 5.597, 10.144], [4.683, 7.5, 6.854], [5.706, 1.906, 6.247], [0.191, 9.733, 6.861], [2.17, 0.05, 5.502], [8.631, 1.666, 6.454], [2.833, 6.393, 12.37], [3.773, 7.236, 11.183], [9.533, 9.768, 8.004], [9.765, 1.683, 19.766], [4.379, 6.017, 6.241], [8.346, 4.87, 11.501], [1.183, 1.844, 7.08], [1.338, 7.034, 12.243], [3.414, 7.021, 13.782], [0.198, 1.729, 13.176], [5.341, 3.475, 5.982], [5.885, 10.224, 9.436], [4.392, 2.113, 11.262], [3.704, 10.429, 7.757], [3.813, 7.754, 8.21], [1.048, 0.544, 13.89], [10.032, 6.69, 10.36], [9.352, 4.511, 7.647], [2.787, 3.875, 6.343], [9.314, 6.292, 15.352], [4.206, 8.718, 5.863], [7.974, 5.639, 12.885], [10.229, 10.141, 9.403], [6.075, 8.365, 13.958], [6.601, 5.183, 13.621], [10.387, 1.201, 11.662], [7.197, 1.58, 5.704], [3.64, 2.262, 12.67], [3.315, 4.216, 9.438], [7.967, 7.014, 15.751], [8.646, 0.603, 7.697], [4.223, 3.597, 10.618], [1.56, 3.396, 7.291], [2.054, 3.38, 8.836], [3.065, 7.266, 9.616], [3.134, 9.826, 12.643], [0.554, 7.743, 11.016], [2.535, 10.42, 13.966], [1.692, 8.096, 9.866], [7.62, 7.162, 8.002], [9.89, 1.242, 5.461], [4.726, 0.668, 8.787], [6.554, 10.514, 10.885], [1.025, 3.116, 13.322], [8.622, 8.436, 7.999], [9.768, 10.407, 10.925], [7.571, 6.506, 9.528], [3.826, 1.206, 10.015], [5.892, 1.411, 11.498], [9.582, 4.357, 9.243], [0.354, 4.46, 7.012], [10.274, 9.03, 11.628], [4.675, 0.869, 5.527], [4.265, 4.461, 6.696], [8.16, 0.147, 10.939], [3.661, 10.243, 6.132], [2.682, 5.702, 9.584], [8.454, 5.859, 7.418], [2.81, 4.842, 12.418], [5.608, 1.663, 7.864], [7.983, 7.204, 12.579], [6.298, 7.531, 7.115], [4.409, 10.665, 17.997], [6.157, 1.844, 23.479], [7.297, 8.645, 19.266], [4.719, 1.843, 21.954], [5.459, 5.043, 17.872], [9.974, 5.339, 21.949], [5.831, 10.592, 21.667], [8.602, 5.338, 23.418], [3.305, 7.099, 21.474], [9.969, 1.843, 21.951], [9.844, 5.087, 16.344], [4.716, 8.845, 21.959], [3.303, 10.596, 21.471], [7.304, 10.592, 23.052], [8.563, 3.583, 21.466], [3.236, 7.198, 19.34], [7.307, 7.091, 23.052], [7.307, 3.588, 23.05], [9.794, 8.989, 19.831], [0.138, 7.243, 15.094], [3.345, 8.848, 23.431], [0.563, 5.619, 17.938], [6.429, 3.354, 18.04], [8.557, 7.093, 21.467], [3.001, 10.727, 19.433], [8.365, 10.643, 19.386], [0.905, 8.844, 23.479], [5.504, 5.131, 15.891], [2.054, 7.093, 23.056], [8.163, 3.432, 19.155], [5.84, 3.592, 21.658], [7.228, 1.747, 19.802], [9.506, 10.424, 17.526], [2.793, 3.646, 19.462], [0.59, 3.591, 21.658], [6.162, 5.339, 23.479], [0.395, 1.875, 17.94], [1.873, 7.495, 17.431], [4.75, 7.107, 17.972], [2.056, 3.591, 23.053], [0.968, 3.741, 18.466], [1.828, 1.819, 19.526], [0.583, 7.093, 21.666], [4.498, 8.9, 19.849], [0.581, 10.594, 21.665], [8.473, 7.006, 19.382], [2.052, 10.594, 23.055], [8.597, 8.843, 23.422], [9.674, 5.3, 19.687], [5.664, 8.994, 18.141], [3.347, 1.844, 23.428], [3.312, 3.59, 21.47], [2.047, 7.251, 15.332], [5.832, 7.094, 21.668], [0.91, 5.34, 23.479], [9.968, 8.844, 21.951], [4.723, 5.34, 21.955], [9.184, 5.31, 13.989], [1.686, 10.608, 17.678], [7.005, 10.646, 17.782], [8.553, 10.594, 21.465], [4.411, 5.193, 19.735], [9.087, 2.743, 17.569], [6.157, 8.842, 23.482], [1.969, 8.862, 19.588], [1.28, 2.74, 16.193], [0.904, 1.846, 23.48], [4.306, 1.948, 19.848], [0.515, 8.98, 18.18], [1.974, 5.668, 19.44], [3.351, 5.342, 23.424], [8.597, 1.838, 23.424], [5.304, 9.028, 16.188], [5.725, 1.637, 18.5], [2.589, 3.507, 13.171], [2.013, 5.29, 16.172], [4.281, 2.229, 14.232], [9.333, 2.084, 14.03], [8.091, 10.52, 16.659], [4.524, 8.575, 12.637], [7.216, 5.598, 18.807], [6.354, 9.367, 15.106], [6.209, 6.713, 14.989], [7.006, 8.307, 12.732], [5.824, 2.661, 14.466], [6.218, 9.206, 11.741], [7.453, 1.626, 14.288], [7.498, 10.42, 15.242], [10.272, 3.659, 14.924], [3.628, 0.858, 14.797], [5.875, 4.194, 14.647], [9.828, 7.287, 17.93], [2.363, 9.218, 15.165], [3.574, 3.675, 17.495], [3.605, 10.22, 16.323], [3.347, 3.511, 14.735]]}, "run_times": ["melt and quench of 2 cells with the learned potential PET-MAD, 64 runs (168 atoms): 2,767 to 6,503 s each on 4 vCPUs (AMD EPYC, Intel Xeon).", "r²SCAN relaxation, 128 runs (168 atoms): 121 to 727 s each on 16 vCPUs (AMD EPYC, Intel Xeon).", "HSE06 single point, 4 runs (168 atoms): 395 to 955 s each on 16 vCPUs (AMD EPYC, Intel Xeon)."]}